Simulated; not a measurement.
{"formula": "Ca4O3(OH)2", "space_group": "P-3m1", "property": "refractive index and optical absorption", "method": {"name": "r²SCAN+rVV10 by independent particles, moved to HSE06's gap, without excitons, local fields, phonons or spin–orbit coupling", "program": "dft", "known_error": "In our tests on 54 crystals with direct gaps over 1.2 eV, it missed the refractive index measured below the gap by 3% on average, while Abbe numbers were about a quarter too high, and absorption near the edge was often only half the measured."}, "notes": ["Local fields would lower the index and the absorption most for light polarised perpendicular to its layers. In our tests on four layered semiconductors, that index less the one within the layers was 0.2 to 0.6 too high, so a large birefringence may be half the real one, and a small one many times too small or of the wrong sign.", "The remaining notes are on the crystal's structure and ground state.", "The gap in r²SCAN+rVV10 is typically 20 to 30% too narrow, by our tests."], "structure": {"cell": {"a": 3.429, "c": 13.079}, "sites": [["Ca", "2c", 0, 0, 0.3146], ["Ca", "2d", "1/3", "2/3", 0.1046], ["O", "1a", 0, 0, 0], ["O", "2d", "1/3", "2/3", 0.4058], ["O", "2d", "1/3", "2/3", 0.7907], ["H", "2d", "1/3", "2/3", 0.4795]], "relaxed_in": "r²SCAN+rVV10", "starting_structure": "a calculated one, made by putting other elements into a structure from the Materials Project or the Crystallography Open Database and relaxing it with the learned potential PET-OMat"}, "values": {"refractive_index_at_long_wavelengths": 1.75, "electronic_permittivity": 3.05, "refractive_index_at_589_nm": 1.77, "refractive_index_at_589_nm_by_polarisation": {"across c": 1.77, "along c": 1.76}, "birefringence_at_long_wavelengths": 0.011, "birefringence_at_589_nm": 0.013, "abbe_number": 46, "onset_of_direct_absorption_at_1_per_μm_eV": 5.99, "onset_above_band_gap_eV": 0.2, "onset_of_direct_absorption_at_10_per_μm_eV": 6.06, "direct_absorption_at_589_nm_per_μm": 0, "efficiency_of_an_ideal_solar_cell_0.5_μm_thick_by_direct_absorption_percent": 0.0}, "ground_state": {"method": "r²SCAN+rVV10", "program": "dft", "energy_above_hull_meV_per_atom": 11, "magnetic_order": "none"}, "notes_on_the_results": {"notes": ["Every transition is moved up by 1.03 eV, which makes the least direct gap 5.97 eV, as in HSE06. The band gap in HSE06 is 5.79 eV, and without phonons nothing is absorbed between the two.", "The transition across r²SCAN+rVV10's least direct gap, at Γ, is allowed: its Kane energy 2|p|²/m is 3.09 eV, as a mean over polarisations (4.6 across c and 0.00 along c). That is summed over the 2 transitions within about 0.03 eV of the lowest.", "The polarisations' onsets lie close together: their spread, from where one reaches 1 per μm to where all do, is 0.06 eV.", "Up to 13 eV, the mean ε₂, smoothed by 0.1 eV, has peaks of 4.2 at 10.3 eV and 5.7 at 11.4 eV.", "The onsets share the error of HSE06's gap. In our tests on crystals other than halides to which it gave 4 to 6 eV, HSE06 missed 14 measured band gaps by 0.4 eV on average, nearly always too narrow, and 28 edges of absorption by as much, either way."]}, "run_times": {"this_property": ["HSE06 single point (11 atoms, 72 k-points): 10 s on 16 vCPUs (Intel Xeon).", "r²SCAN+rVV10 single point with independent-particle optics (11 atoms, 144 k-points, 87 bands, k·p interpolation between the k-points): 41 s on 4 vCPUs (Intel Xeon).", "r²SCAN+rVV10 single point with independent-particle optics (11 atoms, 144 k-points, 1 k-point for the optics, 41 empty bands): 22 s on 4 vCPUs (Intel Xeon).", "Together these used 6.9 vCPU-minutes."]}}